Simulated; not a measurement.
{"material": "amorphous SiO₂/largely crystalline HfO₂ with an oxide layer of 75% Sc and 25% Sm", "family": "dipole layers between amorphous silica and largely crystalline hafnia", "design": {"dopant": "Sm", "codopant": "Sc", "share": 75}, "added_cations_1e14_per_cm2": {"Sc": 5.44, "Sm": 1.81}, "method": "Learned potentials made this structure. NEP89 quenched the two films, and PET-MAD relaxed them, and then, with every mass set to 25 u, melted the middle of the stack at 5000 K, held it at 3200 K for 4.5 ps, cooled it to 1400 K in 9 ps and then to 100 K, and relaxed it. r²SCAN in our DFT code at 500 eV (PAW, Γ point, dipole correction) then relaxed it for up to 12 steps, towards 0.12 eV/Å. Atoms tagged 0 stayed where the potentials put them, and those tagged 2 moved as one body. The undoped stacks' and crystalline oxides' values were calculated beforehand in our DFT code, with the same PAW files. A threshold shift is the vacuum step of a blank, which is the same stack with a layer of HfO₂, less this stack's. The learned potential is poor for open 4f shells, so it melted Y in place of Sm, and only the DFT relaxation tells the two apart. There Sm is trivalent, with its 4f electrons held in the core, so their levels are left out of the gap.", "check_against_measurements": "This method missed its check: for six elements, differences between mean shifts were 0.32 V off, where 0.25 was allowed and predicting no change gives 0.44. That supports a large change's direction, and not its size. The other quantities are unchecked. Measured with Sc alone, in other stacks: −0.05 V for a whole film of its oxide, with fixed charge taken out (Adachi et al., ECS Transactions 11(4), 157, 2007). No measured shift was compared for Sm.", "limits": "There is no silicon channel, gate metal or fixed charge, and the layer was put at the interface by hand. The potentials have no explicit long-range electrostatics. PET-MAD's energies favour large dipoles more than r²SCAN's do, so it probably exaggerates differences between layers. The slab's free faces can set its gap. The melt's height is fixed by an assumed volume for each oxide, which the added thickness mostly repeats.", "note": "This is one small glass. Its step scatters from glass to glass by 0.6 to 1.2 V, depending on the layer, so only the mean of many is a prediction. A state's shares are as our DFT code divides it among the atoms, and another division would give other shares.", "caution": "Some of these results are doubtful; see the notes after them.", "zero_of_the_shifts": "The blank only adds HfO₂ to HfO₂, which should shift nothing, yet its vacuum step lies 0.26 ± 0.05 V from that of the stack with no layer, for an unknown cause. So the zero of these shifts is unsure by about that much, and those from the blank were mostly more negative than the measured ones. This layer's mean shift is negative from the blank and positive from the stack with no layer, so the calculation doesn't show which way it moves a threshold.", "threshold_shift_of_all_cells_V": {"mean": -0.193, "standard_error": 0.064, "cells": 128, "mean_from_the_stack_with_no_layer": 0.072}, "r2SCAN": {"vacuum_step_hafnia_less_silica_eV": -1.554, "slab_gap_eV": 3.872, "highest_filled_state_shares": {"O": 0.95, "Si": 0.0, "Hf": 0.04, "Sm": 0.0, "Sc": 0.0}, "lowest_empty_state_shares": {"O": 0.33, "Si": 0.0, "Hf": 0.19, "Sm": 0.0, "Sc": 0.47}, "threshold_shift_V": -0.035, "largest_force_left_eV_per_angstrom": 0.102, "dopants": {"Sc": {"effective_coordination_number": 4.71, "oxygen_bond_angstrom": 2.06, "share_of_its_oxygens_on_Si": 0.19, "share_of_its_oxygens_on_Hf": 0.81}, "Sm": {"effective_coordination_number": 4.99, "oxygen_bond_angstrom": 2.293, "share_of_its_oxygens_on_Si": 0.27, "share_of_its_oxygens_on_Hf": 0.82}}, "Si_O_Si_bridges": 44, "oxygens_on_one_Si": 8, "O_O_bonds": 0}, "structure_from_the_learned_potentials": {"cell_angstrom": [10.5, 10.5, 29.0], "elements": "O Si O O Si O O O O O O O Si Si O O Si Si O O Si O O O O O O Si Si O Si Si O Si Si Si O Si O O O Si Si O O O O O Si Si O O Si Si O O O O O O Si O O O O Si O O O O Si O O O O Hf O O Hf O O O O O O O Hf O O O O O O Hf O O O O Hf O O O Hf Hf O O Hf Hf O O O O O O O O Hf O Hf O Hf Hf O Hf O Hf O Hf O Hf Hf O Hf O O Hf O Hf Hf O O Hf O Hf Sm O Sm O O Sc O O Sc Sc Sc O O O O O Sc O O Sc", "tags": "11101010001001110000010010011111101100010101111100010010000101001011001012222211221111222121212211221211112221111112122212222121211121212221121111111111111111111111", "positions_angstrom": [[2.058, 5.393, 9.832], [9.716, 6.535, 12.542], [10.448, 1.48, 10.391], [10.174, 3.996, 5.289], [6.28, 9.22, 13.201], [6.128, 1.006, 5.767], [5.43, 1.416, 10.133], [4.032, 7.667, 8.39], [0.287, 7.834, 7.605], [8.171, 8.088, 7.954], [3.871, 3.876, 13.165], [9.475, 1.37, 5.68], [5.433, 10.312, 6.661], [3.024, 4.137, 9.51], [9.861, 8.643, 9.97], [8.88, 10.372, 11.692], [9.619, 8.668, 8.355], [2.504, 10.096, 6.923], [2.319, 4.42, 5.667], [2.261, 8.677, 6.121], [0.765, 8.012, 6.06], [6.137, 10.448, 12.149], [1.303, 0.606, 6.55], [10.314, 9.224, 5.45], [6.676, 7.871, 12.419], [5.412, 8.695, 6.344], [7.575, 3.194, 5.591], [2.046, 6.47, 11.009], [4.826, 0.415, 11.263], [4.24, 4.198, 10.552], [6.914, 6.509, 11.606], [8.938, 1.333, 11.015], [10.224, 4.027, 9.86], [4.936, 7.294, 7.086], [4.316, 4.891, 12.037], [0.739, 2.875, 10.464], [6.409, 2.52, 7.893], [6.594, 1.3, 8.954], [6.242, 6.45, 7.533], [2.119, 2.795, 9.634], [8.523, 5.543, 8.513], [9.995, 9.216, 11.525], [10.264, 0.127, 6.334], [7.992, 1.332, 9.697], [3.204, 2.954, 15.656], [9.438, 8.098, 12.603], [6.858, 6.872, 10.025], [3.626, 0.91, 12.256], [9.132, 2.937, 5.997], [0.816, 5.0, 5.921], [6.099, 10.469, 8.144], [2.281, 7.92, 10.352], [6.217, 2.586, 6.268], [9.75, 4.507, 8.387], [0.61, 6.339, 11.753], [9.269, 3.171, 7.602], [0.504, 5.069, 7.519], [4.152, 6.164, 6.21], [0.719, 6.55, 5.357], [4.275, 9.537, 10.494], [3.755, 4.588, 6.44], [3.274, 6.191, 12.035], [2.544, 9.824, 8.515], [3.454, 4.271, 8.004], [0.932, 9.63, 12.054], [7.463, 6.754, 8.526], [8.404, 5.845, 11.869], [8.704, 2.469, 12.128], [3.888, 0.28, 6.52], [4.923, 3.544, 5.942], [3.332, 8.741, 9.433], [9.679, 10.195, 7.797], [7.416, 9.474, 17.747], [2.737, 2.467, 21.691], [0.011, 2.458, 21.886], [4.141, 7.708, 22.181], [2.769, 0.71, 23.642], [8.02, 0.71, 23.642], [8.488, 4.188, 18.446], [1.582, 7.776, 19.084], [0.005, 5.955, 21.89], [8.015, 4.209, 23.657], [1.279, 6.087, 16.586], [4.868, 4.26, 20.144], [4.568, 5.423, 17.794], [9.722, 5.979, 18.177], [9.388, 4.205, 22.181], [2.765, 4.207, 23.652], [0.33, 0.703, 23.701], [7.137, 5.709, 18.591], [2.728, 5.952, 21.694], [2.075, 10.077, 17.71], [7.978, 5.953, 21.696], [9.904, 6.09, 15.952], [7.987, 2.469, 21.696], [0.011, 9.453, 21.882], [0.922, 0.728, 20.04], [4.18, 7.871, 19.995], [1.478, 2.458, 23.274], [8.017, 7.706, 23.647], [9.583, 7.52, 20.147], [5.576, 7.713, 23.711], [5.502, 9.381, 18.984], [8.652, 9.18, 15.962], [1.319, 2.338, 17.532], [6.687, 7.912, 19.777], [4.141, 4.209, 22.181], [6.729, 2.461, 23.278], [5.257, 9.458, 21.889], [6.456, 0.649, 19.487], [9.752, 4.208, 20.061], [6.876, 2.895, 18.294], [9.122, 4.105, 16.505], [3.969, 0.31, 19.897], [9.428, 2.234, 18.512], [0.326, 7.706, 23.706], [4.575, 8.583, 15.754], [5.581, 0.709, 23.704], [9.393, 7.704, 22.178], [5.574, 4.209, 23.71], [8.338, 7.649, 18.607], [4.146, 0.711, 22.177], [2.765, 7.706, 23.648], [6.725, 5.958, 23.281], [5.262, 2.462, 21.888], [5.265, 2.377, 19.455], [5.254, 5.961, 21.895], [2.147, 9.737, 19.687], [2.735, 9.456, 21.693], [5.308, 6.206, 19.507], [0.597, 6.146, 19.71], [1.676, 4.456, 19.23], [1.477, 9.453, 23.273], [5.148, 6.78, 15.144], [7.987, 9.456, 21.694], [0.697, 2.626, 19.49], [0.323, 4.205, 23.707], [9.398, 0.705, 22.176], [6.727, 9.458, 23.275], [2.448, 0.694, 14.826], [0.443, 2.802, 14.591], [1.473, 5.953, 23.278], [8.05, 7.071, 16.44], [3.084, 1.138, 16.709], [2.773, 4.387, 17.208], [7.204, 9.347, 14.542], [2.606, 9.665, 13.324], [1.077, 3.248, 12.026], [4.689, 10.338, 17.0], [7.859, 0.981, 18.08], [8.92, 0.705, 16.256], [9.848, 5.613, 13.917], [1.242, 8.285, 16.943], [2.599, 2.522, 13.756], [10.179, 2.283, 16.311], [5.84, 5.437, 12.136], [2.668, 8.502, 15.487], [10.26, 8.049, 15.372], [9.822, 8.792, 17.699], [4.75, 9.152, 13.81], [6.078, 6.143, 16.597], [3.893, 2.46, 18.127], [5.353, 7.821, 17.556], [9.952, 3.577, 13.11]]}, "structure_after_r2SCAN": {"cell_angstrom": [10.5, 10.5, 29.0], "elements": "O Si O O Si O O O O O O O Si Si O O Si Si O O Si O O O O O O Si Si O Si Si O Si Si Si O Si O O O Si Si O O O O O Si Si O O Si Si O O O O O O Si O O O O Si O O O O Si O O O O Hf O O Hf O O O O O O O Hf O O O O O O Hf O O O O Hf O O O Hf Hf O O Hf Hf O O O O O O O O Hf O Hf O Hf Hf O Hf O Hf O Hf O Hf Hf O Hf O O Hf O Hf Hf O O Hf O Hf Sm O Sm O O Sc O O Sc Sc Sc O O O O O Sc O O Sc", "tags": "11101010001001110000010010011111101100010101111100010010000101001011001012222211221111222121212211221211112221111112122212222121211121212221121111111111111111111111", "positions_angstrom": [[2.094, 5.346, 9.844], [9.773, 6.51, 12.449], [10.46, 1.439, 10.303], [10.174, 3.996, 5.289], [6.392, 9.222, 13.104], [6.128, 1.006, 5.767], [5.418, 1.432, 10.109], [4.032, 7.667, 8.39], [0.287, 7.834, 7.605], [8.171, 8.088, 7.954], [3.932, 3.864, 13.124], [9.475, 1.37, 5.68], [5.433, 10.312, 6.661], [3.054, 4.092, 9.502], [9.854, 8.591, 9.96], [8.879, 10.353, 11.655], [9.619, 8.668, 8.355], [2.504, 10.096, 6.923], [2.319, 4.42, 5.667], [2.261, 8.677, 6.121], [0.765, 8.012, 6.06], [6.204, 10.452, 12.065], [1.303, 0.606, 6.55], [10.314, 9.224, 5.45], [6.779, 7.861, 12.347], [5.412, 8.695, 6.344], [7.575, 3.194, 5.591], [2.128, 6.442, 10.989], [4.861, 0.407, 11.23], [4.285, 4.16, 10.522], [6.968, 6.497, 11.54], [8.969, 1.312, 10.972], [10.261, 4.006, 9.842], [4.936, 7.294, 7.086], [4.392, 4.867, 11.998], [0.772, 2.82, 10.386], [6.409, 2.52, 7.893], [6.594, 1.3, 8.954], [6.242, 6.45, 7.533], [2.159, 2.74, 9.573], [8.523, 5.543, 8.513], [10.003, 9.211, 11.48], [10.264, 0.127, 6.334], [7.992, 1.324, 9.684], [3.465, 2.677, 15.444], [9.517, 8.076, 12.576], [6.814, 6.893, 9.988], [3.68, 0.889, 12.244], [9.132, 2.937, 5.997], [0.816, 5.0, 5.921], [6.099, 10.469, 8.144], [2.317, 7.911, 10.362], [6.217, 2.586, 6.268], [9.75, 4.507, 8.387], [0.714, 6.328, 11.762], [9.269, 3.171, 7.602], [0.504, 5.069, 7.519], [4.152, 6.164, 6.21], [0.719, 6.55, 5.357], [4.286, 9.524, 10.496], [3.755, 4.588, 6.44], [3.379, 6.191, 11.993], [2.544, 9.824, 8.515], [3.454, 4.271, 8.004], [0.929, 9.696, 11.937], [7.463, 6.754, 8.526], [8.481, 5.875, 11.706], [8.78, 2.454, 12.085], [3.888, 0.28, 6.52], [4.923, 3.544, 5.942], [3.341, 8.744, 9.422], [9.679, 10.195, 7.797], [7.57, 9.346, 17.537], [2.876, 2.33, 21.457], [0.151, 2.322, 21.651], [4.28, 7.572, 21.947], [2.909, 0.574, 23.408], [8.16, 0.574, 23.408], [8.654, 4.043, 18.219], [1.726, 7.622, 18.885], [0.144, 5.819, 21.656], [8.154, 4.073, 23.422], [1.416, 5.967, 16.397], [5.024, 4.129, 19.912], [4.778, 5.246, 17.552], [9.865, 5.839, 17.964], [9.527, 4.069, 21.947], [2.904, 4.071, 23.417], [0.47, 0.567, 23.466], [7.31, 5.566, 18.378], [2.868, 5.816, 21.46], [2.194, 9.917, 17.516], [8.118, 5.817, 21.461], [10.044, 5.97, 15.793], [8.127, 2.333, 21.461], [0.151, 9.317, 21.648], [1.08, 0.582, 19.835], [4.325, 7.745, 19.755], [1.618, 2.322, 23.039], [8.157, 7.57, 23.412], [9.742, 7.379, 19.926], [5.716, 7.577, 23.477], [5.663, 9.25, 18.783], [8.817, 9.059, 15.778], [1.517, 2.164, 17.356], [6.846, 7.775, 19.587], [4.28, 4.073, 21.946], [6.869, 2.325, 23.044], [5.397, 9.321, 21.655], [6.627, 0.512, 19.28], [9.902, 4.076, 19.844], [7.048, 2.749, 18.076], [9.287, 3.96, 16.297], [4.116, 0.163, 19.685], [9.605, 2.094, 18.298], [0.466, 7.57, 23.472], [4.768, 8.393, 15.605], [5.72, 0.573, 23.469], [9.532, 7.568, 21.944], [5.713, 4.073, 23.475], [8.48, 7.518, 18.405], [4.286, 0.575, 21.943], [2.905, 7.57, 23.414], [6.864, 5.822, 23.047], [5.402, 2.326, 21.654], [5.44, 2.247, 19.243], [5.394, 5.825, 21.66], [2.291, 9.582, 19.474], [2.875, 9.32, 21.458], [5.472, 6.085, 19.254], [0.742, 5.99, 19.497], [1.828, 4.299, 19.029], [1.617, 9.317, 23.039], [5.399, 6.646, 14.914], [8.127, 9.32, 21.459], [0.865, 2.482, 19.305], [0.463, 4.069, 23.473], [9.537, 0.569, 21.941], [6.867, 9.322, 23.041], [2.398, 0.514, 14.728], [0.664, 2.795, 14.492], [1.613, 5.817, 23.043], [8.214, 6.959, 16.24], [3.238, 0.946, 16.535], [2.937, 4.235, 16.935], [7.329, 9.343, 14.425], [2.639, 9.441, 13.22], [1.159, 3.165, 11.937], [4.837, 10.126, 16.861], [8.02, 0.849, 17.866], [9.105, 0.566, 16.069], [9.861, 5.529, 13.78], [1.384, 8.138, 16.768], [2.727, 2.358, 13.588], [10.378, 2.12, 16.15], [5.928, 5.395, 12.068], [2.868, 8.272, 15.357], [10.44, 7.939, 15.196], [9.973, 8.662, 17.521], [4.88, 9.114, 13.721], [6.295, 5.952, 16.371], [4.087, 2.278, 17.919], [5.569, 7.612, 17.384], [10.08, 3.522, 13.054]]}, "notes_on_the_results": {"known_limit": "Where our DFT code holds a lanthanide's 4f shell in the core, it uses pslibrary's PAW files with an added f projector. That projector was set by agreement with VASP, so a repeat in VASP isn't wholly independent. "}, "run_times": ["melt and quench of 2 cells with the learned potential PET-MAD, 64 runs (164 atoms): 2,531 to 5,647 s each on 4 vCPUs (AMD EPYC, Intel Xeon).", "r²SCAN relaxation in our DFT code, 128 runs (164 atoms): 131 to 772 s each on 16 vCPUs (AMD EPYC, Intel Xeon).", "HSE06 single point in our DFT code, 4 runs (164 atoms): 539 to 1,003 s each on 16 vCPUs (AMD EPYC, Intel Xeon)."]}